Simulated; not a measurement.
{"material": "amorphous Si₀.₉B₀.₁O₁.₁₉N₀.₅₁ on 4H-SiC", "family": "amorphous insulators on GaN and silicon carbide", "design": {"channel": "4H-SiC", "host": "Si", "guest": "B", "share": 0.1, "nitrogen": 0.3}, "what": "one periodic stack of amorphous Si₀.₉B₀.₁O₁.₁₉N₀.₅₁ and 4H-SiC(0001), with two interfaces", "formula": "B4C120H24N24O56Si157", "method": "Quenched from the melt with the learned potential PET-MAD, and partly relaxed in r²SCAN with the channel's inner planes held. The barriers use this stack's line-up, HSE06 edges for the channel, and dielectric-dependent PBE0 edges for the vibrating glass. The channel is two mirrored halves, whose backs are capped with hydrogen and face each other across a gap.", "check_against_measurements": {"summary": "Barriers for holes were compared with 18 photoemission values from three groups, mostly of simple oxides on GaN. A change of insulator within one group's values was 0.63 eV off, against 1.03 eV for predicting no change, but among the metal oxides alone it was hardly better than predicting no change. Barriers for electrons failed the same check (1.6 eV off, no better than no change), and oxynitrides, the interface's own dipole and the other properties are unchecked.", "properties": {"barrier for holes": {"bar": "missed, with an error in a change of 0.63 eV, where 0.5 was allowed and predicting no change gives 1.03", "least_change_taken_as_resolved": "0.65 eV"}}, "failed": {"barrier for electrons": "an error in a change of 1.63 eV, against a bar of 0.50 and 1.60 for predicting no change"}}, "known_limit": "Against 12 measured cases on GaN and SiC, ten of this method's conduction edges were within about 0.8 eV, as often high as low. MgO's was about 3 eV too low, and that of an oxide of Al and Ti 1.5 eV too high. So a change in the barrier for electrons between insulators was no better than predicting none.", "caveats": ["By our own rule, a cell is partly crystallised if its cations' strongest Bragg peak is over half a perfect crystal's. Glassy ones have 0.15 to 0.4 of it, and some lie between.", "The hybrid's gaps of these glasses can miss those of real films by about 2 eV either way. Silica's is 9.9 eV against a measured 8.9 (Afanas'ev and Stesmans, 2000), and MgO's barriers on GaN are 2.3 eV for holes and 0.1 for electrons, against a measured 1.2 and 2.8 (Supardan and colleagues, 2019)."], "against_photoemission": "This very pair wasn't compared. In the check's SiO₂ on 4H-SiC, the insulator's conduction edge over the channel's valence edge is 0.13 eV above one group's measured value, and the barrier for holes is 0.88 eV above one group's measured value. Nitrogen moves the valence edge, and this design may miss by another amount.", "quench_ps": 13.8, "partly_crystallised": false, "strongest_bragg_peak_of_the_cations": 0.236, "barriers_ev": {"electrons": 2.192, "holes": 1.892}, "r2scan_gap_at_one_k_point_ev": 3.05, "largest_force_left_ev_angstrom": 0.033, "structure_from_learned_potential": {"lattice_angstrom": [[9.228, 5.328, 0.0], [-9.228, 5.328, 0.0], [0.0, 0.0, 44.377]], "sites_fractional": [["Si", 0.9917, 0.4875, 0.6175], ["Si", 0.1649, 0.8295, 0.6161], ["Si", 0.0043, 0.9904, 0.6194], ["Si", 0.1594, 0.33, 0.6195], ["Si", 0.3324, 0.6604, 0.6189], ["Si", 0.3354, 0.1623, 0.6158], ["Si", 0.491, 0.492, 0.6171], ["Si", 0.6641, 0.8289, 0.6174], ["Si", 0.4949, 0.9907, 0.6167], ["Si", 0.6623, 0.3314, 0.6181], ["Si", 0.8331, 0.6606, 0.6161], ["Si", 0.8336, 0.1593, 0.6169], ["C", 0.1636, 0.6596, 0.6053], ["C", 0.3318, 0.995, 0.6022], ["C", 0.165, 0.1637, 0.6054], ["C", 0.3265, 0.4942, 0.6034], ["C", 0.497, 0.8263, 0.6024], ["C", 0.499, 0.3307, 0.6021], ["C", 0.6634, 0.661, 0.6045], ["C", 0.8353, 0.9927, 0.6045], ["C", 0.6642, 0.1624, 0.6051], ["C", 0.8299, 0.4935, 0.6024], ["C", 0.9981, 0.8275, 0.6022], ["C", 0.9972, 0.3267, 0.6024], ["Si", 0.1663, 0.6652, 0.5615], ["Si", 0.3333, 0.9992, 0.5602], ["Si", 0.1659, 0.1666, 0.5616], ["Si", 0.3316, 0.4989, 0.561], ["Si", 0.499, 0.8316, 0.5605], ["Si", 0.5003, 0.3333, 0.5603], ["Si", 0.6658, 0.6657, 0.5611], ["Si", 0.8341, 0.9986, 0.5613], ["Si", 0.6663, 0.1664, 0.5614], ["Si", 0.8325, 0.4985, 0.5604], ["Si", 0.9995, 0.8327, 0.5603], ["Si", 0.0, 0.3326, 0.5605], ["C", 0.1667, 0.5, 0.5467], ["C", 0.3333, 0.8333, 0.5467], ["C", 0.1667, 1.0, 0.5467], ["C", 0.3333, 0.3333, 0.5467], ["C", 0.5, 0.6667, 0.5467], ["C", 0.5, 0.1667, 0.5467], ["C", 0.6667, 0.5, 0.5467], ["C", 0.8333, 0.8333, 0.5467], ["C", 0.6667, 1.0, 0.5467], ["C", 0.8333, 0.3333, 0.5467], ["C", 0.0, 0.6667, 0.5467], ["C", 0.0, 0.1667, 0.5467], ["Si", 0.1667, 0.5, 0.5041], ["Si", 0.3333, 0.8333, 0.5041], ["Si", 0.1667, 1.0, 0.5041], ["Si", 0.3333, 0.3333, 0.5041], ["Si", 0.5, 0.6667, 0.5041], ["Si", 0.5, 0.1667, 0.5041], ["Si", 0.6667, 0.5, 0.5041], ["Si", 0.8333, 0.8333, 0.5041], ["Si", 0.6667, 1.0, 0.5041], ["Si", 0.8333, 0.3333, 0.5041], ["Si", 0.0, 0.6667, 0.5041], ["Si", 0.0, 0.1667, 0.5041], ["C", 0.1667, 0.6667, 0.4898], ["C", 0.3333, 0.0, 0.4898], ["C", 0.1667, 0.1667, 0.4898], ["C", 0.3333, 0.5, 0.4898], ["C", 0.5, 0.8333, 0.4898], ["C", 0.5, 0.3333, 0.4898], ["C", 0.6667, 0.6667, 0.4898], ["C", 0.8333, 0.0, 0.4898], ["C", 0.6667, 0.1667, 0.4898], ["C", 0.8333, 0.5, 0.4898], ["C", 0.0, 0.8333, 0.4898], ["C", 0.0, 0.3333, 0.4898], ["Si", 0.1667, 0.6667, 0.4473], ["Si", 0.3333, 0.0, 0.4473], ["Si", 0.1667, 0.1667, 0.4473], ["Si", 0.3333, 0.5, 0.4473], ["Si", 0.5, 0.8333, 0.4473], ["Si", 0.5, 0.3333, 0.4473], ["Si", 0.6667, 0.6667, 0.4473], ["Si", 0.8333, 0.0, 0.4473], ["Si", 0.6667, 0.1667, 0.4473], ["Si", 0.8333, 0.5, 0.4473], ["Si", 0.0, 0.8333, 0.4473], ["Si", 0.0, 0.3333, 0.4473], ["C", 1.0, 0.5, 0.4333], ["C", 0.1667, 0.8333, 0.4333], ["C", 0.0, 0.0, 0.4333], ["C", 0.1667, 0.3333, 0.4333], ["C", 0.3333, 0.6667, 0.4333], ["C", 0.3333, 0.1667, 0.4333], ["C", 0.5, 0.5, 0.4333], ["C", 0.6667, 0.8333, 0.4333], ["C", 0.5, 1.0, 0.4333], ["C", 0.6667, 0.3333, 0.4333], ["C", 0.8333, 0.6667, 0.4333], ["C", 0.8333, 0.1667, 0.4333], ["Si", 1.0, 0.5, 0.3906], ["Si", 0.1667, 0.8333, 0.3906], ["Si", 0.0, 0.0, 0.3906], ["Si", 0.1667, 0.3333, 0.3906], ["Si", 0.3333, 0.6667, 0.3906], ["Si", 0.3333, 0.1667, 0.3906], ["Si", 0.5, 0.5, 0.3906], ["Si", 0.6667, 0.8333, 0.3906], ["Si", 0.5, 1.0, 0.3906], ["Si", 0.6667, 0.3333, 0.3906], ["Si", 0.8333, 0.6667, 0.3906], ["Si", 0.8333, 0.1667, 0.3906], ["C", 0.1667, 0.6667, 0.3764], ["C", 0.3333, 0.0, 0.3764], ["C", 0.1667, 0.1667, 0.3764], ["C", 0.3333, 0.5, 0.3764], ["C", 0.5, 0.8333, 0.3764], ["C", 0.5, 0.3333, 0.3764], ["C", 0.6667, 0.6667, 0.3764], ["C", 0.8333, 0.0, 0.3764], ["C", 0.6667, 0.1667, 0.3764], ["C", 0.8333, 0.5, 0.3764], ["C", 0.0, 0.8333, 0.3764], ["C", 0.0, 0.3333, 0.3764], ["H", 0.1667, 0.6667, 0.3523], ["H", 0.3333, 0.0, 0.3523], ["H", 0.1667, 0.1667, 0.3523], ["H", 0.3333, 0.5, 0.3523], ["H", 0.5, 0.8333, 0.3523], ["H", 0.5, 0.3333, 0.3523], ["H", 0.6667, 0.6667, 0.3523], ["H", 0.8333, 0.0, 0.3523], ["H", 0.6667, 0.1667, 0.3523], ["H", 0.8333, 0.5, 0.3523], ["H", 0.0, 0.8333, 0.3523], ["H", 0.0, 0.3333, 0.3523], ["Si", 0.0093, 0.5124, 0.0019], ["Si", 0.1689, 0.8414, 0.002], ["Si", 0.9983, 0.0063, 0.0014], ["Si", 0.1686, 0.3374, 0.9983], ["Si", 0.3372, 0.6793, 0.0018], ["Si", 0.3277, 0.1693, 0.9976], ["Si", 0.5125, 0.5105, 0.9983], ["Si", 0.6658, 0.847, 0.0026], ["Si", 0.5022, 0.013, 0.9995], ["Si", 0.6712, 0.3443, 0.998], ["Si", 0.8375, 0.6788, 0.0016], ["Si", 0.8411, 0.1863, 0.9991], ["C", 0.1708, 0.6767, 0.0166], ["C", 0.335, 0.0091, 0.0139], ["C", 0.167, 0.1722, 0.014], ["C", 0.3387, 0.5068, 0.0111], ["C", 0.5004, 0.8453, 0.0152], ["C", 0.4998, 0.3369, 0.0119], ["C", 0.6694, 0.6767, 0.0152], ["C", 0.8356, 0.0137, 0.0149], ["C", 0.6709, 0.1779, 0.0129], ["C", 0.8364, 0.5088, 0.0135], ["C", 0.0033, 0.8425, 0.0152], ["C", 0.0072, 0.3441, 0.0149], ["Si", 0.1672, 0.668, 0.0579], ["Si", 0.3338, 0.002, 0.0566], ["Si", 0.1668, 0.1676, 0.0566], ["Si", 0.3341, 0.5005, 0.0558], ["Si", 0.4999, 0.8357, 0.0573], ["Si", 0.4997, 0.3334, 0.0557], ["Si", 0.6667, 0.6677, 0.0571], ["Si", 0.834, 0.0031, 0.057], ["Si", 0.6676, 0.1687, 0.0562], ["Si", 0.8333, 0.501, 0.0565], ["Si", 0.0005, 0.8349, 0.0574], ["Si", 0.0014, 0.3345, 0.0569], ["C", 0.1667, 0.5, 0.0708], ["C", 0.3333, 0.8333, 0.0708], ["C", 0.1667, 1.0, 0.0708], ["C", 0.3333, 0.3333, 0.0708], ["C", 0.5, 0.6667, 0.0708], ["C", 0.5, 0.1667, 0.0708], ["C", 0.6667, 0.5, 0.0708], ["C", 0.8333, 0.8333, 0.0708], ["C", 0.6667, 1.0, 0.0708], ["C", 0.8333, 0.3333, 0.0708], ["C", 0.0, 0.6667, 0.0708], ["C", 0.0, 0.1667, 0.0708], ["Si", 0.1667, 0.5, 0.1135], ["Si", 0.3333, 0.8333, 0.1135], ["Si", 0.1667, 1.0, 0.1135], ["Si", 0.3333, 0.3333, 0.1135], ["Si", 0.5, 0.6667, 0.1135], ["Si", 0.5, 0.1667, 0.1135], ["Si", 0.6667, 0.5, 0.1135], ["Si", 0.8333, 0.8333, 0.1135], ["Si", 0.6667, 1.0, 0.1135], ["Si", 0.8333, 0.3333, 0.1135], ["Si", 0.0, 0.6667, 0.1135], ["Si", 0.0, 0.1667, 0.1135], ["C", 0.1667, 0.6667, 0.1277], ["C", 0.3333, 0.0, 0.1277], ["C", 0.1667, 0.1667, 0.1277], ["C", 0.3333, 0.5, 0.1277], ["C", 0.5, 0.8333, 0.1277], ["C", 0.5, 0.3333, 0.1277], ["C", 0.6667, 0.6667, 0.1277], ["C", 0.8333, 0.0, 0.1277], ["C", 0.6667, 0.1667, 0.1277], ["C", 0.8333, 0.5, 0.1277], ["C", 0.0, 0.8333, 0.1277], ["C", 0.0, 0.3333, 0.1277], ["Si", 0.1667, 0.6667, 0.1702], ["Si", 0.3333, 0.0, 0.1702], ["Si", 0.1667, 0.1667, 0.1702], ["Si", 0.3333, 0.5, 0.1702], ["Si", 0.5, 0.8333, 0.1702], ["Si", 0.5, 0.3333, 0.1702], ["Si", 0.6667, 0.6667, 0.1702], ["Si", 0.8333, 0.0, 0.1702], ["Si", 0.6667, 0.1667, 0.1702], ["Si", 0.8333, 0.5, 0.1702], ["Si", 0.0, 0.8333, 0.1702], ["Si", 0.0, 0.3333, 0.1702], ["C", 1.0, 0.5, 0.1843], ["C", 0.1667, 0.8333, 0.1843], ["C", 0.0, 0.0, 0.1843], ["C", 0.1667, 0.3333, 0.1843], ["C", 0.3333, 0.6667, 0.1843], ["C", 0.3333, 0.1667, 0.1843], ["C", 0.5, 0.5, 0.1843], ["C", 0.6667, 0.8333, 0.1843], ["C", 0.5, 1.0, 0.1843], ["C", 0.6667, 0.3333, 0.1843], ["C", 0.8333, 0.6667, 0.1843], ["C", 0.8333, 0.1667, 0.1843], ["Si", 1.0, 0.5, 0.227], ["Si", 0.1667, 0.8333, 0.227], ["Si", 0.0, 0.0, 0.227], ["Si", 0.1667, 0.3333, 0.227], ["Si", 0.3333, 0.6667, 0.227], ["Si", 0.3333, 0.1667, 0.227], ["Si", 0.5, 0.5, 0.227], ["Si", 0.6667, 0.8333, 0.227], ["Si", 0.5, 1.0, 0.227], ["Si", 0.6667, 0.3333, 0.227], ["Si", 0.8333, 0.6667, 0.227], ["Si", 0.8333, 0.1667, 0.227], ["C", 0.1667, 0.6667, 0.2412], ["C", 0.3333, 0.0, 0.2412], ["C", 0.1667, 0.1667, 0.2412], ["C", 0.3333, 0.5, 0.2412], ["C", 0.5, 0.8333, 0.2412], ["C", 0.5, 0.3333, 0.2412], ["C", 0.6667, 0.6667, 0.2412], ["C", 0.8333, 0.0, 0.2412], ["C", 0.6667, 0.1667, 0.2412], ["C", 0.8333, 0.5, 0.2412], ["C", 0.0, 0.8333, 0.2412], ["C", 0.0, 0.3333, 0.2412], ["H", 0.1667, 0.6667, 0.2653], ["H", 0.3333, 0.0, 0.2653], ["H", 0.1667, 0.1667, 0.2653], ["H", 0.3333, 0.5, 0.2653], ["H", 0.5, 0.8333, 0.2653], ["H", 0.5, 0.3333, 0.2653], ["H", 0.6667, 0.6667, 0.2653], ["H", 0.8333, 0.0, 0.2653], ["H", 0.6667, 0.1667, 0.2653], ["H", 0.8333, 0.5, 0.2653], ["H", 0.0, 0.8333, 0.2653], ["H", 0.0, 0.3333, 0.2653], ["O", 0.857, 0.1619, 0.6533], ["O", 0.3204, 0.9273, 0.7264], ["O", 0.4197, 0.29, 0.7021], ["Si", 0.3213, 0.4873, 0.6724], ["N", 0.7296, 0.7731, 0.9187], ["N", 0.6263, 0.4041, 0.8456], ["Si", 0.827, 0.4974, 0.6682], ["Si", 0.7106, 0.3694, 0.9247], ["N", 0.5933, 0.1164, 0.7382], ["Si", 0.5044, 0.8307, 0.6682], ["Si", 0.7566, 0.7181, 0.7545], ["N", 0.9732, 0.9981, 0.9619], ["Si", 0.9797, 0.1516, 0.9487], ["Si", 0.4755, 0.9313, 0.731], ["N", 0.0434, 0.5338, 0.964], ["O", 0.5913, 0.365, 0.7554], ["O", 0.4382, 0.7962, 0.754], ["Si", 0.5851, 0.8072, 0.9304], ["Si", 0.4627, 0.6052, 0.8566], ["Si", 0.4442, 0.3433, 0.8366], ["N", 0.1468, 0.3543, 0.6597], ["O", 0.3626, 0.1654, 0.8377], ["O", 0.0615, 0.2366, 0.86], ["B", 0.2179, 0.3666, 0.9304], ["O", 0.8848, 0.6234, 0.8612], ["Si", 0.0547, 0.233, 0.7728], ["O", 0.6324, 0.2023, 0.9134], ["N", 0.6507, 0.6714, 0.859], ["O", 0.6492, 0.8355, 0.6542], ["O", 0.3661, 0.0649, 0.9144], ["O", 0.0283, 0.6169, 0.8097], ["Si", 0.1858, 0.6957, 0.9514], ["O", 0.0732, 0.1096, 0.7906], ["Si", 0.9612, 0.9393, 0.7924], ["O", 0.372, 0.6441, 0.8802], ["O", 0.8897, 0.8831, 0.7592], ["O", 0.4735, 0.6303, 0.9268], ["O", 0.3463, 0.5516, 0.7663], ["O", 0.5949, 0.948, 0.7965], ["O", 0.1652, 0.8451, 0.6526], ["O", 0.7329, 0.3361, 0.7986], ["O", 0.4835, 0.9595, 0.653], ["O", 0.3965, 0.396, 0.8057], ["O", 0.6845, 0.3589, 0.9611], ["O", 0.8431, 0.3845, 0.7484], ["Si", 0.7485, 0.8535, 0.8483], ["Si", 0.751, 0.4331, 0.7697], ["Si", 0.2128, 0.5925, 0.8933], ["N", 0.0665, 0.7414, 0.7467], ["O", 0.5329, 0.9161, 0.9166], ["N", 0.8723, 0.2208, 0.9599], ["Si", 0.9867, 0.5662, 0.8452], ["O", 0.879, 0.4222, 0.9167], ["B", 0.172, 0.8521, 0.7254], ["O", 0.3007, 0.1514, 0.9609], ["N", 0.863, 0.1449, 0.7645], ["O", 0.596, 0.145, 0.8394], ["O", 0.3318, 0.4606, 0.7087], ["O", 0.8911, 0.9531, 0.8686], ["O", 0.7834, 0.697, 0.7196], ["N", 0.4538, 0.4601, 0.6552], ["Si", 0.9661, 0.3087, 0.672], ["Si", 0.7107, 0.5522, 0.869], ["O", 0.8935, 0.258, 0.7061], ["O", 0.5987, 0.6986, 0.7588], ["Si", 0.6043, 0.5873, 0.9288], ["O", 0.6072, 0.8791, 0.8508], ["N", 0.808, 0.9014, 0.8114], ["O", 0.4997, 0.0332, 0.9631], ["O", 0.1307, 0.6032, 0.8635], ["B", 0.093, 0.8964, 0.6695], ["O", 0.8427, 0.7088, 0.9651], ["Si", 0.4829, 0.1899, 0.7556], ["O", 0.1679, 0.8276, 0.9649], ["Si", 0.8198, 0.8398, 0.9514], ["N", 0.0809, 0.8582, 0.7012], ["N", 0.358, 0.6595, 0.659], ["O", 0.152, 0.2751, 0.7419], ["Si", 0.0161, 0.1015, 0.8838], ["N", 0.1188, 0.369, 0.8026], ["O", 0.5549, 0.5143, 0.9626], ["Si", 0.3108, 0.49, 0.8006], ["N", 0.8135, 0.6131, 0.7754], ["O", 0.3976, 0.4295, 0.8607], ["O", 0.2073, 0.7119, 0.9156], ["O", 0.5316, 0.8753, 0.703], ["N", 0.654, 0.3592, 0.6581], ["Si", 0.717, 0.3135, 0.8344], ["N", 0.4091, 0.6488, 0.8223], ["Si", 0.4799, 0.3226, 0.6682], ["Si", 0.0014, 0.7077, 0.7832], ["O", 0.3334, 0.7066, 0.9654], ["O", 0.3748, 0.9009, 0.829], ["O", 0.9448, 0.1343, 0.913], ["O", 0.3332, 0.1985, 0.7494], ["O", 0.3646, 0.1687, 0.652], ["O", 0.141, 0.0755, 0.8998], ["Si", 0.4872, 0.8391, 0.8235], ["N", 0.6734, 0.8587, 0.9648], ["O", 0.0473, 0.8575, 0.8018], ["O", 0.8455, 0.1523, 0.8228], ["O", 0.8813, 0.545, 0.7022], ["N", 0.9502, 0.4497, 0.6556], ["Si", 0.5052, 0.0503, 0.9267], ["N", 0.6622, 0.4886, 0.9074], ["O", 0.029, 0.9691, 0.656], ["N", 0.1439, 0.4376, 0.9163], ["O", 0.8475, 0.6477, 0.6528], ["N", 0.895, 0.3809, 0.8463], ["N", 0.1473, 0.301, 0.9595], ["B", 0.4633, 0.6845, 0.7589], ["Si", 0.7702, 0.0341, 0.7963], ["Si", 0.4369, 0.0749, 0.8234], ["O", 0.4417, 0.1044, 0.7876], ["Si", 0.3098, 0.3093, 0.7264], ["O", 0.3111, 0.3226, 0.9188], ["Si", 0.984, 0.3941, 0.9392], ["Si", 0.9403, 0.7043, 0.7168], ["Si", 0.9918, 0.2944, 0.8337], ["Si", 0.7941, 0.2196, 0.7377], ["Si", 0.2794, 0.1509, 0.9239]]}, "structure_after_r2scan": {"lattice_angstrom": [[9.228, 5.328, 0.0], [-9.228, 5.328, 0.0], [0.0, 0.0, 44.377]], "sites_fractional": [["Si", 0.9913, 0.486, 0.6173], ["Si", 0.1648, 0.8287, 0.6162], ["Si", 0.0033, 0.9886, 0.6196], ["Si", 0.1587, 0.3284, 0.6191], ["Si", 0.3319, 0.6587, 0.6187], ["Si", 0.3348, 0.161, 0.6163], ["Si", 0.4908, 0.491, 0.6171], ["Si", 0.6645, 0.828, 0.6173], ["Si", 0.4951, 0.9893, 0.6168], ["Si", 0.6617, 0.3297, 0.6179], ["Si", 0.8331, 0.6592, 0.6163], ["Si", 0.8333, 0.1581, 0.6168], ["C", 0.1633, 0.6587, 0.6053], ["C", 0.332, 0.9942, 0.6025], ["C", 0.1647, 0.1619, 0.6056], ["C", 0.3265, 0.4931, 0.6032], ["C", 0.4971, 0.8254, 0.6024], ["C", 0.498, 0.329, 0.6021], ["C", 0.6637, 0.66, 0.6047], ["C", 0.835, 0.9917, 0.6044], ["C", 0.664, 0.1609, 0.6051], ["C", 0.8295, 0.4925, 0.6023], ["C", 0.9977, 0.8261, 0.6023], ["C", 0.9965, 0.3255, 0.6021], ["Si", 0.1662, 0.6649, 0.5615], ["Si", 0.3333, 0.9991, 0.5604], ["Si", 0.1658, 0.1661, 0.5617], ["Si", 0.3316, 0.4988, 0.5609], ["Si", 0.499, 0.8314, 0.5606], ["Si", 0.5001, 0.333, 0.5604], ["Si", 0.6659, 0.6654, 0.5612], ["Si", 0.8343, 0.9983, 0.5613], ["Si", 0.6662, 0.1661, 0.5614], ["Si", 0.8325, 0.4984, 0.5604], ["Si", 0.9993, 0.8324, 0.5605], ["Si", 0.9999, 0.3323, 0.5605], ["C", 0.1667, 0.5, 0.5467], ["C", 0.3333, 0.8333, 0.5467], ["C", 0.1667, 1.0, 0.5467], ["C", 0.3333, 0.3333, 0.5467], ["C", 0.5, 0.6667, 0.5467], ["C", 0.5, 0.1667, 0.5467], ["C", 0.6667, 0.5, 0.5467], ["C", 0.8333, 0.8333, 0.5467], ["C", 0.6667, 1.0, 0.5467], ["C", 0.8333, 0.3333, 0.5467], ["C", 0.0, 0.6667, 0.5467], ["C", 0.0, 0.1667, 0.5467], ["Si", 0.1667, 0.5, 0.5041], ["Si", 0.3333, 0.8333, 0.5041], ["Si", 0.1667, 1.0, 0.5041], ["Si", 0.3333, 0.3333, 0.5041], ["Si", 0.5, 0.6667, 0.5041], ["Si", 0.5, 0.1667, 0.5041], ["Si", 0.6667, 0.5, 0.5041], ["Si", 0.8333, 0.8333, 0.5041], ["Si", 0.6667, 1.0, 0.5041], ["Si", 0.8333, 0.3333, 0.5041], ["Si", 0.0, 0.6667, 0.5041], ["Si", 0.0, 0.1667, 0.5041], ["C", 0.1667, 0.6667, 0.4898], ["C", 0.3333, 0.0, 0.4898], ["C", 0.1667, 0.1667, 0.4898], ["C", 0.3333, 0.5, 0.4898], ["C", 0.5, 0.8333, 0.4898], ["C", 0.5, 0.3333, 0.4898], ["C", 0.6667, 0.6667, 0.4898], ["C", 0.8333, 0.0, 0.4898], ["C", 0.6667, 0.1667, 0.4898], ["C", 0.8333, 0.5, 0.4898], ["C", 0.0, 0.8333, 0.4898], ["C", 0.0, 0.3333, 0.4898], ["Si", 0.1667, 0.6667, 0.4473], ["Si", 0.3333, 0.0, 0.4473], ["Si", 0.1667, 0.1667, 0.4473], ["Si", 0.3333, 0.5, 0.4473], ["Si", 0.5, 0.8333, 0.4473], ["Si", 0.5, 0.3333, 0.4473], ["Si", 0.6667, 0.6667, 0.4473], ["Si", 0.8333, 0.0, 0.4473], ["Si", 0.6667, 0.1667, 0.4473], ["Si", 0.8333, 0.5, 0.4473], ["Si", 0.0, 0.8333, 0.4473], ["Si", 0.0, 0.3333, 0.4473], ["C", 1.0, 0.5, 0.4333], ["C", 0.1667, 0.8333, 0.4333], ["C", 0.0, 0.0, 0.4333], ["C", 0.1667, 0.3333, 0.4333], ["C", 0.3333, 0.6667, 0.4333], ["C", 0.3333, 0.1667, 0.4333], ["C", 0.5, 0.5, 0.4333], ["C", 0.6667, 0.8333, 0.4333], ["C", 0.5, 1.0, 0.4333], ["C", 0.6667, 0.3333, 0.4333], ["C", 0.8333, 0.6667, 0.4333], ["C", 0.8333, 0.1667, 0.4333], ["Si", 1.0, 0.5, 0.3906], ["Si", 0.1667, 0.8333, 0.3906], ["Si", 0.0, 0.0, 0.3906], ["Si", 0.1667, 0.3333, 0.3906], ["Si", 0.3333, 0.6667, 0.3906], ["Si", 0.3333, 0.1667, 0.3906], ["Si", 0.5, 0.5, 0.3906], ["Si", 0.6667, 0.8333, 0.3906], ["Si", 0.5, 1.0, 0.3906], ["Si", 0.6667, 0.3333, 0.3906], ["Si", 0.8333, 0.6667, 0.3906], ["Si", 0.8333, 0.1667, 0.3906], ["C", 0.1667, 0.6667, 0.3764], ["C", 0.3333, 0.0, 0.3764], ["C", 0.1667, 0.1667, 0.3764], ["C", 0.3333, 0.5, 0.3764], ["C", 0.5, 0.8333, 0.3764], ["C", 0.5, 0.3333, 0.3764], ["C", 0.6667, 0.6667, 0.3764], ["C", 0.8333, 0.0, 0.3764], ["C", 0.6667, 0.1667, 0.3764], ["C", 0.8333, 0.5, 0.3764], ["C", 0.0, 0.8333, 0.3764], ["C", 0.0, 0.3333, 0.3764], ["H", 0.1667, 0.6667, 0.3523], ["H", 0.3333, 0.0, 0.3523], ["H", 0.1667, 0.1667, 0.3523], ["H", 0.3333, 0.5, 0.3523], ["H", 0.5, 0.8333, 0.3523], ["H", 0.5, 0.3333, 0.3523], ["H", 0.6667, 0.6667, 0.3523], ["H", 0.8333, 0.0, 0.3523], ["H", 0.6667, 0.1667, 0.3523], ["H", 0.8333, 0.5, 0.3523], ["H", 0.0, 0.8333, 0.3523], ["H", 0.0, 0.3333, 0.3523], ["Si", 0.0084, 0.5099, 0.0016], ["Si", 0.1683, 0.8385, 0.0017], ["Si", 0.9978, 0.0032, 0.0013], ["Si", 0.1678, 0.335, 0.9981], ["Si", 0.3367, 0.6768, 0.0015], ["Si", 0.3274, 0.1669, 0.9978], ["Si", 0.5112, 0.5076, 0.9983], ["Si", 0.6649, 0.8441, 0.0024], ["Si", 0.5012, 0.0101, 0.9995], ["Si", 0.6702, 0.3415, 0.9981], ["Si", 0.8361, 0.6759, 0.0016], ["Si", 0.8398, 0.183, 0.9989], ["C", 0.1704, 0.6742, 0.0164], ["C", 0.3342, 0.0065, 0.0138], ["C", 0.1665, 0.1701, 0.0139], ["C", 0.3382, 0.505, 0.011], ["C", 0.4998, 0.8429, 0.0151], ["C", 0.4993, 0.3347, 0.012], ["C", 0.6684, 0.674, 0.0151], ["C", 0.8349, 0.0106, 0.0148], ["C", 0.6698, 0.1753, 0.0129], ["C", 0.8358, 0.5066, 0.0133], ["C", 0.0029, 0.8397, 0.0151], ["C", 0.006, 0.3416, 0.0147], ["Si", 0.1672, 0.6678, 0.0577], ["Si", 0.3335, 0.0013, 0.0565], ["Si", 0.1665, 0.167, 0.0565], ["Si", 0.3339, 0.5001, 0.0557], ["Si", 0.4998, 0.8353, 0.0572], ["Si", 0.4995, 0.3328, 0.0557], ["Si", 0.6665, 0.6673, 0.057], ["Si", 0.8338, 0.0026, 0.0569], ["Si", 0.6675, 0.1681, 0.0561], ["Si", 0.8333, 0.5007, 0.0564], ["Si", 0.0006, 0.8346, 0.0573], ["Si", 0.0012, 0.3342, 0.0567], ["C", 0.1667, 0.5, 0.0708], ["C", 0.3333, 0.8333, 0.0708], ["C", 0.1667, 1.0, 0.0708], ["C", 0.3333, 0.3333, 0.0708], ["C", 0.5, 0.6667, 0.0708], ["C", 0.5, 0.1667, 0.0708], ["C", 0.6667, 0.5, 0.0708], ["C", 0.8333, 0.8333, 0.0708], ["C", 0.6667, 1.0, 0.0708], ["C", 0.8333, 0.3333, 0.0708], ["C", 0.0, 0.6667, 0.0708], ["C", 0.0, 0.1667, 0.0708], ["Si", 0.1667, 0.5, 0.1135], ["Si", 0.3333, 0.8333, 0.1135], ["Si", 0.1667, 1.0, 0.1135], ["Si", 0.3333, 0.3333, 0.1135], ["Si", 0.5, 0.6667, 0.1135], ["Si", 0.5, 0.1667, 0.1135], ["Si", 0.6667, 0.5, 0.1135], ["Si", 0.8333, 0.8333, 0.1135], ["Si", 0.6667, 1.0, 0.1135], ["Si", 0.8333, 0.3333, 0.1135], ["Si", 0.0, 0.6667, 0.1135], ["Si", 0.0, 0.1667, 0.1135], ["C", 0.1667, 0.6667, 0.1277], ["C", 0.3333, 0.0, 0.1277], ["C", 0.1667, 0.1667, 0.1277], ["C", 0.3333, 0.5, 0.1277], ["C", 0.5, 0.8333, 0.1277], ["C", 0.5, 0.3333, 0.1277], ["C", 0.6667, 0.6667, 0.1277], ["C", 0.8333, 0.0, 0.1277], ["C", 0.6667, 0.1667, 0.1277], ["C", 0.8333, 0.5, 0.1277], ["C", 0.0, 0.8333, 0.1277], ["C", 0.0, 0.3333, 0.1277], ["Si", 0.1667, 0.6667, 0.1702], ["Si", 0.3333, 0.0, 0.1702], ["Si", 0.1667, 0.1667, 0.1702], ["Si", 0.3333, 0.5, 0.1702], ["Si", 0.5, 0.8333, 0.1702], ["Si", 0.5, 0.3333, 0.1702], ["Si", 0.6667, 0.6667, 0.1702], ["Si", 0.8333, 0.0, 0.1702], ["Si", 0.6667, 0.1667, 0.1702], ["Si", 0.8333, 0.5, 0.1702], ["Si", 0.0, 0.8333, 0.1702], ["Si", 0.0, 0.3333, 0.1702], ["C", 1.0, 0.5, 0.1843], ["C", 0.1667, 0.8333, 0.1843], ["C", 0.0, 0.0, 0.1843], ["C", 0.1667, 0.3333, 0.1843], ["C", 0.3333, 0.6667, 0.1843], ["C", 0.3333, 0.1667, 0.1843], ["C", 0.5, 0.5, 0.1843], ["C", 0.6667, 0.8333, 0.1843], ["C", 0.5, 1.0, 0.1843], ["C", 0.6667, 0.3333, 0.1843], ["C", 0.8333, 0.6667, 0.1843], ["C", 0.8333, 0.1667, 0.1843], ["Si", 1.0, 0.5, 0.227], ["Si", 0.1667, 0.8333, 0.227], ["Si", 0.0, 0.0, 0.227], ["Si", 0.1667, 0.3333, 0.227], ["Si", 0.3333, 0.6667, 0.227], ["Si", 0.3333, 0.1667, 0.227], ["Si", 0.5, 0.5, 0.227], ["Si", 0.6667, 0.8333, 0.227], ["Si", 0.5, 1.0, 0.227], ["Si", 0.6667, 0.3333, 0.227], ["Si", 0.8333, 0.6667, 0.227], ["Si", 0.8333, 0.1667, 0.227], ["C", 0.1667, 0.6667, 0.2412], ["C", 0.3333, 0.0, 0.2412], ["C", 0.1667, 0.1667, 0.2412], ["C", 0.3333, 0.5, 0.2412], ["C", 0.5, 0.8333, 0.2412], ["C", 0.5, 0.3333, 0.2412], ["C", 0.6667, 0.6667, 0.2412], ["C", 0.8333, 0.0, 0.2412], ["C", 0.6667, 0.1667, 0.2412], ["C", 0.8333, 0.5, 0.2412], ["C", 0.0, 0.8333, 0.2412], ["C", 0.0, 0.3333, 0.2412], ["H", 0.1667, 0.6667, 0.2653], ["H", 0.3333, 0.0, 0.2653], ["H", 0.1667, 0.1667, 0.2653], ["H", 0.3333, 0.5, 0.2653], ["H", 0.5, 0.8333, 0.2653], ["H", 0.5, 0.3333, 0.2653], ["H", 0.6667, 0.6667, 0.2653], ["H", 0.8333, 0.0, 0.2653], ["H", 0.6667, 0.1667, 0.2653], ["H", 0.8333, 0.5, 0.2653], ["H", 0.0, 0.8333, 0.2653], ["H", 0.0, 0.3333, 0.2653], ["O", 0.8573, 0.1594, 0.6531], ["O", 0.3175, 0.9155, 0.7263], ["O", 0.4328, 0.2984, 0.7031], ["Si", 0.3194, 0.4833, 0.6721], ["N", 0.7263, 0.7673, 0.9187], ["N", 0.6226, 0.3918, 0.8463], ["Si", 0.8265, 0.4935, 0.6682], ["Si", 0.7097, 0.3638, 0.925], ["N", 0.5903, 0.1049, 0.7381], ["Si", 0.5041, 0.8267, 0.668], ["Si", 0.753, 0.7075, 0.7546], ["N", 0.9711, 0.9941, 0.9618], ["Si", 0.9776, 0.1469, 0.9484], ["Si", 0.4723, 0.9197, 0.731], ["N", 0.0437, 0.5301, 0.9637], ["O", 0.5828, 0.3506, 0.7564], ["O", 0.4321, 0.7823, 0.7536], ["Si", 0.582, 0.8004, 0.9305], ["Si", 0.4607, 0.5944, 0.8566], ["Si", 0.4412, 0.3312, 0.8368], ["N", 0.1456, 0.3535, 0.6589], ["O", 0.3601, 0.1533, 0.8376], ["O", 0.0584, 0.2251, 0.8599], ["B", 0.2162, 0.3615, 0.9301], ["O", 0.8818, 0.6123, 0.8607], ["Si", 0.053, 0.2227, 0.7733], ["O", 0.631, 0.1966, 0.9136], ["N", 0.6487, 0.6613, 0.8589], ["O", 0.6497, 0.8339, 0.654], ["O", 0.3644, 0.0593, 0.9146], ["O", 0.0246, 0.6041, 0.8093], ["Si", 0.1849, 0.6914, 0.951], ["O", 0.0697, 0.0977, 0.7909], ["Si", 0.9584, 0.9272, 0.7925], ["O", 0.3696, 0.6347, 0.8798], ["O", 0.8863, 0.8722, 0.7593], ["O", 0.4713, 0.6234, 0.9265], ["O", 0.3441, 0.5391, 0.7665], ["O", 0.5929, 0.9354, 0.796], ["O", 0.1651, 0.8444, 0.6527], ["O", 0.7306, 0.3276, 0.7989], ["O", 0.4842, 0.9568, 0.6531], ["O", 0.3928, 0.383, 0.8059], ["O", 0.6844, 0.3546, 0.9613], ["O", 0.8358, 0.3731, 0.7482], ["Si", 0.7464, 0.8434, 0.8482], ["Si", 0.744, 0.4209, 0.7698], ["Si", 0.2111, 0.5856, 0.8929], ["N", 0.0629, 0.7314, 0.7465], ["O", 0.5301, 0.9097, 0.9165], ["N", 0.8714, 0.2167, 0.9597], ["Si", 0.9837, 0.555, 0.8449], ["O", 0.8775, 0.4162, 0.9166], ["B", 0.1688, 0.842, 0.7253], ["O", 0.2997, 0.1473, 0.961], ["N", 0.8616, 0.1358, 0.7644], ["O", 0.5935, 0.1336, 0.8387], ["O", 0.3217, 0.448, 0.7081], ["O", 0.8886, 0.942, 0.8688], ["O", 0.7799, 0.6878, 0.7195], ["N", 0.4521, 0.4572, 0.6551], ["Si", 0.9659, 0.3055, 0.6719], ["Si", 0.7084, 0.5423, 0.8691], ["O", 0.8943, 0.2536, 0.7061], ["O", 0.5952, 0.6883, 0.7584], ["Si", 0.6032, 0.5817, 0.9288], ["O", 0.6057, 0.8696, 0.8507], ["N", 0.8058, 0.8905, 0.8115], ["O", 0.4988, 0.0283, 0.9631], ["O", 0.1289, 0.5957, 0.8631], ["B", 0.0899, 0.8919, 0.6697], ["O", 0.8402, 0.7047, 0.965], ["Si", 0.4775, 0.1752, 0.7551], ["O", 0.1665, 0.8226, 0.9647], ["Si", 0.8187, 0.8358, 0.951], ["N", 0.0776, 0.851, 0.7013], ["N", 0.3585, 0.6566, 0.6587], ["O", 0.1548, 0.2678, 0.7433], ["Si", 0.0126, 0.0913, 0.8838], ["N", 0.1162, 0.3576, 0.803], ["O", 0.5521, 0.5092, 0.9626], ["Si", 0.3086, 0.4781, 0.8008], ["N", 0.8089, 0.6016, 0.7752], ["O", 0.3957, 0.4191, 0.8607], ["O", 0.2063, 0.7056, 0.9152], ["O", 0.5302, 0.866, 0.7029], ["N", 0.6538, 0.3584, 0.6577], ["Si", 0.7142, 0.3025, 0.8346], ["N", 0.4085, 0.6379, 0.8222], ["Si", 0.4817, 0.3227, 0.6685], ["Si", 0.9972, 0.6951, 0.783], ["O", 0.333, 0.7035, 0.9651], ["O", 0.373, 0.8894, 0.8287], ["O", 0.9412, 0.1258, 0.9128], ["O", 0.3262, 0.1781, 0.7471], ["O", 0.3643, 0.1687, 0.6526], ["O", 0.1382, 0.0669, 0.9001], ["Si", 0.4857, 0.8282, 0.8234], ["N", 0.6718, 0.8542, 0.9645], ["O", 0.0435, 0.8445, 0.8017], ["O", 0.8427, 0.1409, 0.8226], ["O", 0.88, 0.538, 0.7022], ["N", 0.9477, 0.4448, 0.6553], ["Si", 0.5036, 0.0445, 0.9267], ["N", 0.6619, 0.483, 0.9077], ["O", 0.0259, 0.9653, 0.6563], ["N", 0.1415, 0.4308, 0.9157], ["O", 0.8493, 0.645, 0.6529], ["N", 0.8926, 0.3699, 0.8463], ["N", 0.1453, 0.2981, 0.9593], ["B", 0.4593, 0.6721, 0.7587], ["Si", 0.7685, 0.0233, 0.7961], ["Si", 0.434, 0.063, 0.8229], ["O", 0.435, 0.0894, 0.7871], ["Si", 0.309, 0.3007, 0.7263], ["O", 0.3079, 0.3151, 0.9185], ["Si", 0.9838, 0.3898, 0.9391], ["Si", 0.9376, 0.6971, 0.7167], ["Si", 0.9882, 0.283, 0.8337], ["Si", 0.792, 0.2099, 0.7376], ["Si", 0.2772, 0.1446, 0.9241]]}, "definitions": "The barrier for holes is the channel's valence edge less the insulator's, and that for electrons is the insulator's conduction edge less the channel's. By our own rule, the glass's valence edge passes over one filled level for every 20 anions, which in oxides usually puts it 0.2 to 0.7 eV under the highest, and with nitrogen can put it further. Its conduction edge passes over up to as many empty levels that are spread over fewer than ten atoms.", "run_times": ["r²SCAN and HSE06 on the channel's crystal (8 atoms): 8 s on 16 vCPUs (Intel Xeon).", "melt, quench and vibrations of the glass with PET-MAD, 6 runs (121 atoms): 959 to 3,407 s each on 4 vCPUs (AMD EPYC, Intel Xeon).", "r²SCAN relaxation of the glass in the DFT code, 6 runs (121 atoms): 164 to 285 s each on 16 vCPUs (AMD EPYC, Intel Xeon).", "levels of the glass in the DFT code, once with HSE06 and twice with dielectric-dependent PBE0, 6 runs (121 atoms): 162 to 346 s each on 16 vCPUs (AMD EPYC, Intel Xeon).", "melt and quench of the insulator on the channel with PET-MAD, 10 runs (289 atoms): 600 to 1,843 s each on 16 vCPUs (Intel Xeon).", "r²SCAN relaxation of the stack in the DFT code, 10 runs (385 atoms): 162 to 666 s each on 16 vCPUs (AMD EPYC, Intel Xeon)."]}